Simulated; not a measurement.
{"formula": "SrCa5O6", "space_group": "C2/m", "property": "Seebeck coefficient against doping and temperature", "of": {"carriers": "holes"}, "method": {"name": "Boltzmann equation at a constant relaxation time, on r²SCAN's bands with spin–orbit coupling", "program": "The DFT code and BoltzTraP2 26.3.1"}, "notes": ["BoltzTraP2 interpolated the bands from 474 k-points that symmetry leaves distinct, and misses further points near the edges by about 2 meV.", "Each mass is that of one parabolic band with as many holes and the same conductivity or Seebeck coefficient.", "The values without an axis are for grains of all orientations side by side. In so low a symmetry the axes are the conductivity's principal ones, which are found anew at each doping and temperature.", "While one sign of carrier conducts, the coefficient depends on how the relaxation time changes with energy, and not on its length. The second set of values has scattering in proportion to the density of states, which in doped crystals missed measurements by more, nearly always falling short, and sometimes had the wrong sign.", "Doping only moves the Fermi level in the static crystal's bands, which is crude at 10²¹ per cm³. Phonon drag and polarons are left out, and whether the crystal can be so doped or so heated isn't calculated.", "The remaining notes are on the crystal's structure and ground state.", "The gap in r²SCAN is typically 20 to 30% too narrow, by our tests."], "caution": "Some of these results are doubtful; see the notes after them.", "values": {"net_doping_per_cm3": [1e+18, 1e+19, 1e+20, 1e+21], "seebeck_coefficient_microvolt_per_K": {"300 K": [652, 454, 265, 112], "600 K": [766, 568, 372, 191], "900 K": [826, 628, 430, 239]}, "seebeck_coefficient_with_scattering_by_density_of_states_microvolt_per_K": {"300 K": [564, 367, 187, 63], "600 K": [679, 481, 287, 115], "900 K": [742, 544, 347, 160]}, "seebeck_coefficient_by_axis_microvolt_per_K": {"best conducting": {"300 K": [647, 450, 262, 112], "600 K": [769, 571, 375, 196], "900 K": [831, 633, 436, 245]}, "second": {"300 K": [654, 457, 267, 112], "600 K": [765, 566, 370, 187], "900 K": [824, 626, 428, 237]}, "third": {"300 K": [654, 457, 267, 112], "600 K": [766, 568, 371, 189], "900 K": [821, 623, 425, 234]}}, "conductivity_over_relaxation_time_1e18_per_ohm_m_s": {"300 K": [0.017, 0.17, 1.7, 17], "600 K": [0.016, 0.16, 1.6, 16], "900 K": [0.014, 0.14, 1.4, 13]}, "conductivity_over_relaxation_time_by_axis_1e18_per_ohm_m_s": {"best conducting": {"300 K": [0.019, 0.19, 1.9, 18], "600 K": [0.018, 0.18, 1.7, 17], "900 K": [0.016, 0.16, 1.5, 15]}, "second": {"300 K": [0.017, 0.17, 1.7, 17], "600 K": [0.016, 0.16, 1.6, 15], "900 K": [0.013, 0.13, 1.3, 13]}, "third": {"300 K": [0.016, 0.16, 1.6, 16], "600 K": [0.016, 0.16, 1.6, 15], "900 K": [0.013, 0.13, 1.3, 13]}}, "fermi_level_below_the_valence_band_top_eV": {"300 K": [-0.12, -0.06, 0.0, 0.1], "600 K": [-0.31, -0.19, -0.07, 0.07], "900 K": [-0.54, -0.36, -0.18, 0.02]}, "conductivity_mass_in_electron_masses": {"300 K": [1.6, 1.6, 1.6, 1.7], "600 K": [1.7, 1.7, 1.7, 1.8], "900 K": [2.0, 2.0, 2.0, 2.1]}, "seebeck_mass_in_electron_masses": {"300 K": [3.4, 3.4, 3.6, 4.1], "600 K": [4.1, 4.2, 4.2, 4.4], "900 K": [4.4, 4.4, 4.4, 4.5]}, "highest_power_factor_over_relaxation_time_1e10_W_per_m_K2_s": {"300 K": 21, "600 K": 57, "900 K": 77}, "doping_at_that_power_factor_per_cm3": {"300 K": 1e+21, "600 K": 1e+21, "900 K": 1e+21}, "seebeck_coefficient_at_that_power_factor_microvolt_per_K": {"300 K": 112, "600 K": 191, "900 K": 239}, "gap_of_these_bands_eV": 4.09}, "structure": {"cell": {"a": 5.954, "b": 10.314, "c": 5.949, "beta": 109.48}, "sites": [["Sr", "2a", 0, 0, 0], ["Ca", "2d", 0, 0.5, 0.5], ["Ca", "4g", 0, 0.3334, 0], ["Ca", "4h", 0, 0.1683, 0.5], ["O", "4i", 0.2582, 0, 0.7435], ["O", "8j", 0.2433, 0.3281, 0.7462]], "relaxed_in": "r²SCAN", "starting_structure": "a calculated one from the Alexandria database"}, "ground_state": {"method": "r²SCAN", "program": "dft", "energy_above_hull_meV_per_atom": 19, "magnetic_order": "none"}, "notes_on_the_results": {"notes": ["The bands have a gap of 4.09 eV, against a gap of 4.10 eV without spin–orbit coupling.", "Within 0.3 eV of their top, the valence bands have maxima at Γ (one valley, shared by 2 bands), at Γ (one valley, 0.05 eV lower) and at a point near k = (0.64, 0, −0.35) (2 valleys, 0.22 eV lower). Here k is in the reciprocal axes of the conventional cell. Valleys with a barrier of under 15 meV between them count as one.", "The highest power factor is sought among the dopings of 10¹⁷ to 10²¹ per cm³ that give the coefficient the carriers' own sign, and leave the Fermi level within 0.5 eV of the gap. At 300, 600 and 900 K it is still rising at one of those limits."], "on_the_method": {"known_error": "In our only tests with gaps over 1 eV in r²SCAN, on three oxides and TiCoSb, whose gaps reach 2.2 eV, it fell short of all 14 measured coefficients, typically by a third."}}, "run_times": {"this_property": ["r²SCAN+SOC single point with band energies, 3 runs (12 atoms, 60 k-points): from 24 s (bands at 77 k-points) to 53 s (bands at 303 k-points) on 16 vCPUs (AMD EPYC), summing to 1.8 min.", "BoltzTraP2, band interpolation and Boltzmann transport (12 atoms, 17 bands, 474 irreducible k-points): 8 s on 4 vCPUs (AMD EPYC).", "BoltzTraP2, band interpolation and search for valleys (12 atoms, 17 bands, 474 irreducible k-points): 4 s on 4 vCPUs (AMD EPYC).", "Together these used 29 vCPU-minutes."]}}